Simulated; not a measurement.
{"formula": "Ba2AlSbSe5", "space_group": "Cmc2_1", "property": "electric field gradients and quadrupole couplings", "method": {"name": "r²SCAN+rVV10", "program": "dft", "known_error": "In our tests on 74 crystals, 83 quadrupole couplings of various elements lay typically 10% from the measured ones, and within 25% four times in five, though small ones can be far off."}, "notes": ["The gradients are for atoms at rest. Vzz is the tensor's principal value of largest size. A coupling is the size of eQVzz/h, for the isotope's tabulated quadrupole moment Q (Stone, IAEA, INDC(NDS)-0833, 2021). A site's number counts its element's sites in the structure's order.", "Spin–orbit coupling is left out, which can move the gradients at and beside Sb. In our tests it moved some heavy elements' by next to nothing, and Bi's in Bi₂Se₃ by over half.", "The remaining notes are on the crystal's structure and ground state.", "The gap in r²SCAN+rVV10 is typically 20 to 30% too narrow, by our tests."], "structure": {"cell": {"a": 4.199, "b": 18.597, "c": 13.451}, "sites": [["Ba", "4a", 0, 0.1157, 0], ["Ba", "4a", 0, 0.1297, 0.3587], ["Al", "4a", 0, 0.4472, 0.2663], ["Sb", "4a", 0, 0.2039, 0.6548], ["Se", "4a", 0, 0.0251, 0.6747], ["Se", "4a", 0, 0.291, 0.0149], ["Se", "4a", 0, 0.3207, 0.3102], ["Se", "4a", 0, 0.3435, 0.6776], ["Se", "4a", 0, 0.494, 0.9211]], "relaxed_in": "r²SCAN+rVV10", "starting_structure": "a calculated one from the Alexandria database"}, "values": {"sites": {"Ba1": {"Vzz_1e21_V_per_m2": -7.66, "asymmetry": 0.03, "isotope": "137Ba", "quadrupole_coupling_size_MHz": 43.7, "highest_NQR_line_MHz": 21.8}, "Ba2": {"Vzz_1e21_V_per_m2": 4.05, "asymmetry": 0.45, "isotope": "137Ba", "quadrupole_coupling_size_MHz": 23.1, "highest_NQR_line_MHz": 11.9}, "Al": {"Vzz_1e21_V_per_m2": -1.19, "asymmetry": 0.52, "isotope": "27Al", "quadrupole_coupling_size_MHz": 4.21, "highest_NQR_line_MHz": 1.21}, "Sb": {"Vzz_1e21_V_per_m2": -13.4, "asymmetry": 0.02, "Vzz_axis": "along b (towards a neighbouring Se)", "isotope": "121Sb", "quadrupole_coupling_size_MHz": 176, "highest_NQR_line_MHz": 52.9}, "Se1": {"Vzz_1e21_V_per_m2": 18.6, "asymmetry": 0.46}, "Se2": {"Vzz_1e21_V_per_m2": -22.7, "asymmetry": 0.39}, "Se3": {"Vzz_1e21_V_per_m2": -2.71, "asymmetry": 0.79}, "Se4": {"Vzz_1e21_V_per_m2": 28.1, "asymmetry": 0.2}, "Se5": {"Vzz_1e21_V_per_m2": 12.9, "asymmetry": 0.37}}}, "ground_state": {"method": "r²SCAN+rVV10", "program": "dft", "energy_above_hull_meV_per_atom": 13, "magnetic_order": "none"}, "notes_on_the_results": {"notes": ["Among the atoms of Sb, Vzz lies along 2 different directions.", "By Löwdin's projections, Sb's p orbital along the axis of Vzz holds 0.83 electrons, and the two across it 0.77 each on average. These counts move charge from anions to cations, so they compare only between sites with like neighbours, and to about 0.03 electron. In our tests an imbalance of under 0.2 electron followed the gradient poorly."]}, "run_times": {"this_property": ["r²SCAN+rVV10 single point with electric field gradients (18 atoms, 80 k-points): 31 s on 16 vCPUs (AMD EPYC).", "r²SCAN+rVV10 single point (18 atoms, 80 k-points): 42 s on 16 vCPUs (AMD EPYC).", "Together these used 19 vCPU-minutes."]}}